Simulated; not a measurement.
{"step": "Si• + HCl → Si–Cl + H", "site": "a dangling bond on Si, backed by two N and one O", "place": "3.5 Å into the amorphous Si₂N₂O from interface 1, Si(001) under Si₂N₂O", "stack": "Si₂N₂O on Si(001)", "series": ["a molecule that passivates one dangling bond and frees an H atom (at H178, a dangling bond on Si, backed by two N and one O) in a stack of Si₂N₂O on Si(001), by the molecule"], "model": "The clean cell has 244 atoms and is 11.5 × 11.5 Å in the plane. It repeats 18 Å of Si and 10 Å of amorphous Si₂N₂O, with no vacuum. In the plane the Si has r²SCAN's lattice constant (a = 5.444 Å). The film is one small, fully bonded network of about 2.9 g/cm³, which stands in for the glass. The channel's atoms with one, two and three bonds to O or N number 2, 6 and 1 at interface 1, and 2, 6 and 1 at interface 2. The cell is one of 48 networks that were annealed by switching bonds under a model of springs, with eight H atoms on chosen sorts of site. The learned potential PET-MAD relaxed the lowest, and r²SCAN chose among eight for a low energy, a clean gap, a small field in the channel and a usual density. The first choice broke bonds as it aged, and this is a later one. The cell was aged until 47 anneals and pushes with PET-MAD proposed nothing that r²SCAN put 0.01 eV lower. r²SCAN then relaxed its atoms and its period. A real interface has many local structures, and this is only one.", "method": "Plane-wave PAW DFT in our DFT code, with waves that fade out about a cutoff of 510 eV and end at 561, the one k-point (¼, ¼, ¼) and 0.01 eV of Gaussian smearing. A model of springs sketched routes for this step, with its possible partners and the sides from which they meet. A learned potential followed those, and proposed 3 routes. The meta-GGA r²SCAN took a single point at each one's top, and relaxed the ends of each, with all atoms free in a fixed lattice. It ran a climbing-image nudged elastic band of five inner images on 2 of them, and the one with about the lowest top is given, with a preference for the named bonds and for low ends. The screened hybrid HSE06 then relaxed that route's ends and band again. The values in the double range-separated hybrid HISS and the long-range corrected hybrid LC-ωPBE are single points on HSE06's structures. The values in r²SCAN+rVV10 and the GGA RPBE are single points on r²SCAN's structures. The periodic images of each stage's fitted dipole are removed by this study's own model of layered dielectrics. Every functional's start, top and end were solved with a search for lower electronic states. This is one step at one site of one model, and another mechanism can be lower. The energies have no vibrations, tunnelling or temperature.", "known_errors": "Against 10 measured activation energies of H₂'s reaction with dangling bonds and of the H's loss, with zero-point terms, HSE06 was 0.35 eV off on average (16% of their size). That missed our marks, but beat predicting no change between like cases. The others' mean misses were: HISS 0.36 eV (17%), r²SCAN 0.39 eV (18%). At the Si and Ge of a channel, its barriers counted from H₂ in the gas were on average 0.33 eV too low (21%), and its energies to free an H atom 0.48 eV too high (18%). Some of the measured barriers count from H₂ dissolved in the oxide, which could move that first error by 0.1 eV (6%) either way. Those are all in Si, SiGe, SiC or SiO₂, and no other material's, passivant's or step's energy was checked. In 162 cases drawn at random, a wider search from another seed found a top over 0.1 eV lower in r²SCAN for 11, by up to 1.05 eV (65% of its barrier). In 124 cases, VASP's r²SCAN barrier on the same structures differed by 0.01 eV on average (0.9%). A site alone was relaxed once from the clean stack's structure, with no search for lower forms. ", "notes": ["In HSE06 and r²SCAN the program warned that an end may lie above its minimum, which would make the barrier from it too low.", "In HSE06 the path from the end has to climb at least 2.33 eV out of a well past the top, which is more than its barrier. So no rate is given that way.", "In HSE06 the path passes a well of at least 2.33 eV, so it is more than one step, and only one of its tops was climbed.", "In HSE06 the path dips at least 2.33 eV under its start on that side of the top, so the barrier from that dip is higher.", "In r²SCAN the path from the end has to climb at least 2.38 eV out of a well past the top, which is more than its barrier. So no rate is given that way.", "In r²SCAN the path passes a well of at least 2.38 eV, so it is more than one step, and only one of its tops was climbed.", "In r²SCAN the path dips at least 2.38 eV under its start on that side of the top, so the barrier from that dip is higher.", "In r²SCAN another route's end, with the products placed otherwise, lies 0.17 eV under this one's, so the barrier from there is that much higher."], "conventions": "The reaction energy is the end's less the start's. Each is this route's own local minimum, with the reactants or the products side by side, and their lowest form can lie well under it. Atoms keep their numbers in the clean stack, but for added ones and the site's own H, which follow those, and z runs across the layers. Each near atom is given in one periodic image, so a bond may cross the cell's edge. An IAO charge is an atom's charge in our DFT code's intrinsic atomic orbitals.", "bonds_in_HSE06": {"broken": ["Cl245–H246"], "formed": ["Si177–Cl245"]}, "barrier_eV": {"HSE06": 0.31, "HISS": 0.27, "LC-ωPBE": 0.25, "r²SCAN": 0.29, "r²SCAN+rVV10": 0.3, "RPBE": 0.4}, "reverse_barrier_eV": {"HSE06": 0.17, "HISS": 0.19, "LC-ωPBE": 0.24, "r²SCAN": 0.18, "r²SCAN+rVV10": 0.19, "RPBE": 0.16}, "reaction_energy_eV": {"HSE06": 0.14, "HISS": 0.09, "LC-ωPBE": 0.02, "r²SCAN": 0.1, "r²SCAN+rVV10": 0.11, "RPBE": 0.25}, "eV over the neutral dangling bond alone and HCl in the gas": {"start": {"HSE06": 1.26, "HISS": 1.16, "LC-ωPBE": 1.21, "r²SCAN": 1.01, "r²SCAN+rVV10": 0.67, "RPBE": 1.95}, "top": {"HSE06": 1.57, "HISS": 1.44, "LC-ωPBE": 1.46, "r²SCAN": 1.3, "r²SCAN+rVV10": 0.97, "RPBE": 2.35}, "end": {"HSE06": 1.4, "HISS": 1.25, "LC-ωPBE": 1.22, "r²SCAN": 1.11, "r²SCAN+rVV10": 0.77, "RPBE": 2.2}}, "eV over the neutral passivated site alone and a free H atom": {"start": {"HSE06": 0.24, "HISS": 0.3, "LC-ωPBE": 0.35, "r²SCAN": 0.08, "r²SCAN+rVV10": -0.01, "RPBE": 0.27}, "top": {"HSE06": 0.55, "HISS": 0.57, "LC-ωPBE": 0.61, "r²SCAN": 0.37, "r²SCAN+rVV10": 0.29, "RPBE": 0.67}, "end": {"HSE06": 0.38, "HISS": 0.38, "LC-ωPBE": 0.37, "r²SCAN": 0.19, "r²SCAN+rVV10": 0.1, "RPBE": 0.52}}, "reaction_energy_between_the_separated_parts_eV": {"HSE06": 1.01, "HISS": 0.87, "LC-ωPBE": 0.86, "r²SCAN": 0.93, "r²SCAN+rVV10": 0.67, "RPBE": 1.68}, "agreement_of_the_functionals": {"spread_of_the_barrier": "0.15 eV, or 48% of HSE06's barrier", "all_give_the_reaction_energy_one_sign": true}, "paths": {"HSE06": {"distance_along_it_angstrom": [0.0, 1.78, 3.57, 5.53, 7.68, 9.56, 11.51], "uncorrected_energy_eV": [0.0, -0.28, -2.33, -0.4, 0.12, 0.31, 0.14], "lengths_angstrom": {"Si177–Cl245": [2.67, 2.8, 2.79, 2.25, 1.97, 1.99, 1.97], "Cl245–H246": [1.32, 2.2, 2.57, 2.52, 2.74, 2.33, 2.58]}}, "r²SCAN": {"distance_along_it_angstrom": [0.0, 1.82, 3.51, 5.42, 7.73, 9.68, 11.64], "uncorrected_energy_eV": [0.0, -0.75, -2.38, -0.72, 0.08, 0.28, 0.1], "lengths_angstrom": {"Si177–Cl245": [2.67, 2.83, 2.8, 2.29, 1.97, 2.0, 1.97], "Cl245–H246": [1.33, 2.34, 2.57, 2.55, 2.81, 2.36, 2.59]}}}, "hydrogen's_vibrations_in_r²SCAN": {"moving_atoms_with_all_others_held": ["H246"], "harmonic_modes_per_cm": {"start": [591, 761, 2218], "top": ["200i", 606, 686], "end": [363, 546, 638]}, "zero_point_energy_to_add_eV": {"barrier": {"H": -0.141, "D": -0.1}, "reverse_barrier": {"H": -0.016, "D": -0.011}, "reaction_energy": {"H": -0.125, "D": -0.089}}}, "electrons_in_HSE06": {"gap of Si, eV": 1.13, "start": {"iao_charges": {"Cl245": -0.14, "H246": 0.24, "Si177": 1.12}, "hirshfeld_spins": {"Si177": 0.58, "Cl245": 0.1, "N145": 0.09}, "localised orbitals over the valence edge of Si": [{"eV": -0.39, "spin": "up", "filling": 1.0, "largest_shares": {"Si177": 0.44, "Cl245": 0.12, "N145": 0.1}}]}, "top": {"iao_charges": {"Cl245": -0.21, "H246": -0.01, "Si177": 1.46}, "hirshfeld_spins": {"H246": 0.59, "Cl245": 0.09}}, "end": {"iao_charges": {"Cl245": -0.22, "H246": -0.02, "Si177": 1.46}, "hirshfeld_spins": {"H246": 0.6}}}, "ends_in_HSE06": {"start": [{"atom": "Cl245", "bonds_angstrom": {"H246": 1.318}}, {"atom": "H246", "bonds_angstrom": {"Cl245": 1.318}}, {"atom": "Si177", "bonds_angstrom": {"O224": 1.638, "N145": 1.759, "N136": 1.762}, "bond_angles_degrees": [100.0, 105.3, 106.1]}], "end": [{"atom": "Cl245", "bonds_angstrom": {"Si177": 1.968}}, {"atom": "H246", "bonds_angstrom": {}}, {"atom": "Si177", "bonds_angstrom": {"O224": 1.609, "N136": 1.715, "N145": 1.717, "Cl245": 1.968}, "bond_angles_degrees": [103.6, 104.4, 107.8, 110.1, 111.5, 118.3]}]}, "near_atoms_in_HSE06_angstrom": {"start": {"H246": [1.56, 2.21, -0.8], "H168": [-0.84, -1.29, 0.04], "Cl245": [2.23, 2.0, -1.91], "N167": [-1.7, -1.81, 0.06], "N145": [1.18, -2.1, -0.82], "Si177": [1.59, -0.57, -1.6], "Si204": [-0.37, 2.14, 1.34], "O230": [1.09, 2.23, 0.66], "O220": [-1.17, -0.69, -2.48], "N125": [-1.47, 2.56, 0.15], "N143": [-3.38, 0.47, 1.1], "Si205": [2.36, 2.09, 1.64], "O224": [3.22, -0.47, -1.51], "O231": [-0.66, 2.65, -2.52], "Si212": [-3.1, 2.13, 0.65], "Si185": [-2.76, -0.42, -2.68], "N136": [1.39, -0.83, -3.33], "Si184": [-0.21, -0.56, -3.8], "Si206": [-0.98, 3.62, -1.24], "N140": [-3.85, 0.04, -1.48], "H174": [0.96, 2.92, -3.59], "N149": [3.65, 2.67, 0.73], "Si191": [-3.9, 1.63, -2.11], "N169": [0.33, 4.58, -0.61], "Si196": [4.0, -1.88, -1.74], "Si190": [1.99, -2.38, -3.83], "N173": [1.37, 3.43, -4.37], "N138": [4.17, 3.29, -3.77]}, "top, those over 0.1 Å from the start": {"H246": [0.0, 0.0, 0.0], "H168": [-0.9, -1.23, -0.04], "Cl245": [1.21, 1.27, -1.53], "N145": [1.23, -2.01, -0.92], "Si177": [1.76, -0.62, -1.81], "Si204": [-0.37, 2.28, 1.41], "O230": [1.07, 2.51, 0.79], "N125": [-1.48, 2.64, 0.2], "Si205": [2.35, 2.19, 1.66], "O224": [3.35, -0.45, -1.69], "O231": [-0.76, 2.76, -2.54], "N136": [1.43, -0.9, -3.47], "H174": [1.02, 2.84, -3.44], "N169": [0.29, 4.68, -0.61], "Si196": [4.08, -1.91, -1.81], "Si190": [2.02, -2.47, -3.91], "N173": [1.38, 3.33, -4.25], "N138": [4.15, 3.2, -3.69]}, "end, those over 0.1 Å from the start": {"H246": [-1.55, 0.7, -0.77], "Cl245": [0.96, 1.08, -1.26], "Si177": [1.71, -0.67, -1.77], "Si204": [-0.35, 2.28, 1.44], "O230": [1.09, 2.6, 0.84], "O220": [-1.14, -0.82, -2.54], "N125": [-1.46, 2.71, 0.25], "Si205": [2.37, 2.21, 1.69], "O224": [3.3, -0.44, -1.66], "O231": [-0.73, 2.75, -2.52], "N136": [1.43, -0.9, -3.44], "H174": [1.05, 2.83, -3.4], "N169": [0.3, 4.7, -0.62], "Si190": [2.02, -2.46, -3.9], "N173": [1.39, 3.3, -4.23], "N138": [4.16, 3.19, -3.69]}}, "other_routes_in_r²SCAN": ["Its top lies 0.16 eV under the given one's, and in it Si116–Si118 also breaks, Si116–N173 also forms, Si118–Cl245 also forms and Si177–Cl245 doesn't change as named."], "run_times": ["r²SCAN relaxation in our DFT code (244 atoms): 43 s on 16 vCPUs (AMD EPYC).", "r²SCAN single point with a search for lower states in our DFT code, 2 runs (243 to 244 atoms): 87 to 178 s each on 16 vCPUs (AMD EPYC).", "sketches of the reaction's routes from a model of springs: 3 s on 2 vCPUs (AMD EPYC).", "searches for saddles and their ends with a learned potential, and not DFT (245 atoms): 45 s on one shared H100.", "r²SCAN single point in our DFT code, 3 runs (245 atoms): 52 to 126 s each on 16 vCPUs (AMD EPYC, Intel Xeon).", "r²SCAN relaxation of a reaction's end in our DFT code, 7 runs (243 to 245 atoms): 114 to 343 s each on 16 vCPUs (AMD EPYC, AMD EPYC 9755, Intel Xeon).", "r²SCAN elastic band in our DFT code, 2 runs (245 atoms): 3,108 to 5,178 s each on 16 vCPUs (AMD EPYC).", "r²SCAN relaxation of a reaction's end in our DFT code, 3 runs (244 to 245 atoms): 15 to 16 s each on one H100.", "r²SCAN single point with a search for lower states in our DFT code, 4 runs (244 to 245 atoms): 12 to 18 s each on one H100.", "HSE06 relaxation in our DFT code (244 atoms): 251 s on 16 vCPUs (AMD EPYC).", "HSE06 single point with a search for lower states in our DFT code (244 atoms): 364 s on 32 vCPUs (AMD EPYC).", "HSE06 relaxation of a reaction's end in our DFT code, 4 runs (243 to 245 atoms): 20 to 27 s each on one H100.", "HSE06 elastic band in our DFT code (245 atoms): 516 s on one H100.", "HSE06 single point with a search for lower states in our DFT code, 5 runs (243 to 245 atoms): 37 to 58 s each on one H100.", "HISS single point with a search for lower states in our DFT code, 5 runs (243 to 245 atoms): 44 to 71 s each on one H100.", "HISS single point with a search for lower states in our DFT code (244 atoms): 365 s on 32 vCPUs (AMD EPYC).", "RPBE single point with a search for lower states in our DFT code, 4 runs (244 to 245 atoms): 12 to 18 s each on one H100.", "RPBE single point with a search for lower states in our DFT code, 2 runs (243 to 244 atoms): 56 to 120 s each on 16 vCPUs (AMD EPYC).", "r²SCAN+rVV10 single point with a search for lower states in our DFT code, 4 runs (244 to 245 atoms): 12 to 22 s each on one H100.", "r²SCAN+rVV10 single point with a search for lower states in our DFT code, 2 runs (243 to 244 atoms): 101 to 236 s each on 16 vCPUs (AMD EPYC, Intel Xeon).", "LC-ωPBE single point with a search for lower states in our DFT code, 5 runs (243 to 245 atoms): 60 to 81 s each on one H100.", "LC-ωPBE single point with a search for lower states in our DFT code (244 atoms): 57 s on one H200.", "r²SCAN displacements of hydrogen in our DFT code, 3 runs (245 atoms): 272 to 472 s each on 16 vCPUs (AMD EPYC, Intel Xeon)."]}